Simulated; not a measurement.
{"film": "amorphous SnO₂", "guest": "Os", "method": "Plane-wave PAW DFT in our DFT code, at Γ, in fixed periodic cells with one added atom of the guest. Many starts were proposed by a learned potential, and r²SCAN found every structure here, with a cutoff of 330 eV, coarse grids and a held total spin. Energies are single points at those structures, with a free spin and the program's search for lower electronic states, in r²SCAN, r²SCAN+rVV10 and PBEsol at 570 eV, and in HSE06 and DD-PBE0 at 510 eV. (The cutoffs are smooth, and the program's warnings quote their upper ends, 10% higher.) Another method may prefer another site, spin or path than r²SCAN's. DD-PBE0 is PBE0 with 1/ε∞ of exact exchange, here 0.23. A full shell with a wide gap was tested for a magnetic state only in r²SCAN. There is no spin–orbit coupling, and no thermal or zero-point term. A cell's highest filled and lowest empty Kohn–Sham levels are given where they lie at the guest, shifted for its images, which can put them outside the gap.", "cells": "The film is modelled by 6 periodic cells, with no surface, which were chosen from 8 for a low energy and a wide gap. First the learned potential PET-MAD-S 1.6 quenched them from the melt at a median rate of about 60 K/ps, with springs to keep hot anions from pairing. r²SCAN, in an earlier build of our DFT code, then aged each by keeping whichever of over 100 local disturbances lowered it, and r²SCAN+rVV10 relaxed it to zero stress. This record uses 2 of them.", "check_against_measurements": "We found no measured energy of solution or charge level to check these against. Ten ions' bonds in silica, two silicate glasses and As₂Se₃ were a mean of 3.7% from those in X-ray absorption, and mostly too long, which missed our mark of 3%. The measured ions have compensating charges nearby, which these lack, and six are in a glass of another composition.", "known_errors": "Cells scatter by a median 0.14 eV, and in 10 trials another seed's first search moved the stablest energy by a mean of 0.15 eV (each about 6% of a typical one), and at worst by 0.65 eV. In cells four times as large, 9 energies at charge +1 moved by a mean of 0.02 eV (about 1%), 16 at +2 by 0.10 eV (2%), and 10 at higher charges by 0.25 eV (5%), and at worst by 0.53 eV. About a tenth of charged sites have a potential that is centred away from the guest, and can be further off. VASP's r²SCAN, at the same structures, differed from 21 energies of solution by a mean of 0.04 eV (1.5%). A search twice as hard found a site over 0.1 eV lower for 16 of 81 charges, and ended that much higher for 3. Real films have rarer and deeper sites, and other defects, than a few small cells do, and their density may differ.", "film_alone": {"atoms_in_a_cell": {"O": 70, "Sn": 35}, "density_g_per_cm3": 6.86, "r²SCAN_permittivity_at_Γ_as_a_median_of_three_cells": {"static": 14.66, "optical": 4.26}, "gap_at_Γ_eV": {"r²SCAN": 1.22, "r²SCAN+rVV10": 1.19, "PBEsol": 0.62, "HSE06": 2.26, "DD-PBE0": 2.8}}, "definitions": "An energy of solution is that of moving one atom from its own crystal (hcp Os, relaxed in each semilocal method on a dense mesh), or from the vacuum, to the lowest site found in a cell. Any electrons go to or from the middle of that method's gap. A real contact sets another Fermi level, and each eV higher adds the charge × 1 eV, so a negative energy needn't mean that the metal dissolves. A charge is the whole cell's, and needn't be the guest's oxidation state. Its images are corrected by Kumagai and Oba's scheme. Charges from −1 to +4 were tried. A learned potential relaxed over 100 starts in a cell, in its voids and its bonds, and at each charge r²SCAN relaxed the lowest few and some others. The guest replaces no atom, so a slow reaction with the film could end lower. A charge has values only if r²SCAN leaves no loose electron, hole or spin in the film in at least half of the cells, though the film's own bonds may take up or give a pair of electrons. A level under 0 or over the gap lies in a band. Two of the film's atoms count as bonded up to 0.33 Å over their covalent radii's sum, unless both are Si, Ge, B or P and they share two or more N, O or C neighbours. A bond is listed as broken or made only if their distance also changes by over 0.5 Å, and a metal's contacts with metals, Si or Ge aren't listed.", "references'_moments_μB": {"the_free_atom": 4.0}, "charges_with_no_value": {"−1": "In r²SCAN an electron lies in the film, away from the guest, in most or all of the cells.", "0": "In r²SCAN an electron lies in the film, away from the guest, in most or all of the cells.", "+1": "In r²SCAN an electron lies in the film, away from the guest, in most or all of the cells.", "+2": "In r²SCAN an electron lies in the film, away from the guest, in most or all of the cells.", "+3": "In r²SCAN an electron lies in the film, away from the guest, in most or all of the cells.", "+4": "In r²SCAN an electron lies in the film, away from the guest, in most or all of the cells."}, "run_times": ["the guest's starting places, by geometry alone, 2 runs: 6 to 9 s each on 4 vCPUs (AMD EPYC 9755).", "relaxations with a learned potential, and not DFT, 24 runs (106 atoms): 3 to 14 s each on one shared H100.", "relaxations at each charge, in r²SCAN at the searches' cutoff, in our DFT code, 2 runs (106 atoms): 112 to 197 s each on one H100.", "single points in r²SCAN, then r²SCAN+rVV10, then PBEsol, with the search for lower states, in our DFT code, 4 runs (105 to 106 atoms): 126 to 341 s each on 8 vCPUs (AMD EPYC, AMD EPYC 9755).", "single points in HSE06, then DD-PBE0, with the search for lower states, in our DFT code, 2 runs (105 atoms): 25 to 34 s each on one H200.", "relaxations at each charge, in r²SCAN at the searches' cutoff, in our DFT code (106 atoms): 304 s on 4 vCPUs (AMD EPYC 9755).", "single points in HSE06, then DD-PBE0, with the search for lower states, in our DFT code, 2 runs (106 atoms): 38 s each on one H100.", "relaxations of the film with the guest taken out, in r²SCAN at the searches' cutoff, in our DFT code, 2 runs (105 atoms): 146 to 160 s each on 4 vCPUs (AMD EPYC 9755).", "single points in r²SCAN, with the search for lower states, in our DFT code (105 atoms): 66 s on 8 vCPUs (AMD EPYC 9755).", "the free atom in r²SCAN, in our DFT code (1 atoms): 30 s on 8 vCPUs (AMD EPYC).", "the free atom in r²SCAN+rVV10, in our DFT code (1 atoms): 38 s on 8 vCPUs (AMD EPYC).", "the free atom in PBEsol, in our DFT code (1 atoms): 22 s on 8 vCPUs (AMD EPYC).", "the free atom in HSE06, in our DFT code (1 atoms): 49 s on 8 vCPUs (AMD EPYC).", "the free atom in DD-PBE0, in our DFT code (1 atoms): 105 s on 8 vCPUs (AMD EPYC 9755).", "the guest's own crystal, relaxed in r²SCAN, in our DFT code (2 atoms): 19 s on 8 vCPUs (AMD EPYC).", "the guest's own crystal, relaxed in r²SCAN+rVV10, in our DFT code (2 atoms): 22 s on 8 vCPUs (AMD EPYC).", "the guest's own crystal, relaxed in PBEsol, in our DFT code (2 atoms): 13 s on 8 vCPUs (AMD EPYC)."]}